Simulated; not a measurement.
{"pair": "C–Hf", "atomic_numbers": [6, 72], "series": ["Short-range repulsion between C and another atom", "Short-range repulsion between Hf and another atom"], "about": "The energy of two neutral atoms as they're pushed together, over that of the separate atoms in the same method. It sets how an ion scatters and slows in plasma etching, sputtering and implantation. Each value is that of the lowest electronic state found with the nuclei at rest. A real collision can be too fast to stay in that state, and can eject electrons, and in a solid the neighbours change the last few eV.", "method": "All-electron calculations in PySCF, spin-unrestricted, with scalar relativity (spin-free X2C), Gaussian nuclei, density fitting and no spin–orbit coupling. The basis is Dyall's uncontracted all-electron triple-zeta one, to which we added even-tempered diffuse functions, and d and f functions in its gaps. It has no counterpoise correction. Of the functionals, r²SCAN is the main one, and only ωB97M-V has a term for dispersion.", "search": "At each distance r²SCAN searched the spins and the numbers of filled σ, π, δ and φ orbitals, in the like double-zeta basis, with real orbitals and the symmetry C2v. It moved one electron at a time, tried the neighbouring distances' configurations and orbitals, and tried opposite spins on the two atoms. The other methods ranked up to twelve of its configurations within 2 eV of its lowest, in that basis. Its own lowest few and each of theirs were then run in the triple-zeta basis, where each method gives its lowest. They all start from r²SCAN's orbitals, so they can miss a state that it puts higher or lacks, as where Hartree–Fock would part the two spins further, or slide into another of the same symmetry. No solution's stability was tested, so one may be a saddle point, and too high. For each free atom, up to eight within 2 eV were run in every method. A d-block atom was also run from every high-spin filling of its s and d orbitals, and of their hybrids. Under about 100 eV, Hartree–Fock then made a like search of its own for the pair, and gives the lower of its two results. MP2 and CCSD(T) weren't run on that search's states.", "correlated_methods": "CCSD(T) is unrestricted MP2 in the triple-zeta basis, plus the difference between CCSD(T) and MP2 in the double-zeta one, without its highest empty orbitals. For the pair it's the lowest over the configurations that are lowest in r²SCAN, ωB97M-V or MP2. A run with an amplitude over 0.6 has broken down, and isn't counted, for the pair or for an atom. CCSD(T) also needs the same Hartree–Fock determinant in both bases. So under 100 eV it isn't given where a jump in the difference between their MP2 correlation energies suggests otherwise, as at about 0.2% of points. MP2 and CCSD(T) correlate the outer 30 of the 78 electrons, and are given only at distances where a gap still lies between those and the rest. In MP2 tests of four heavy pairs that freeze shallow shells, that raised the repulsion by up to 4% at 20 to 110 eV, and by up to 16% at a few eV.", "formulas": "ZBL, Kr–C and Molière aren't calculations of this pair. They're the general screened Coulomb formulas that simulators of sputtering and implantation use, with the last two on Firsov's screening length, as in SDTrimSP's manual (Mutzke et al., report IPP 2019-02).", "numerical_checks": "A sample of 89 pairs was searched again, about twice as widely. Atoms with open d shells are the hardest to search, and there is one such atom in 39 of those pairs, and two in 14. Of the sample's 1845 distances, the second search was over 0.05 eV lower at 5 (at worst by 0.08 eV, for Mg–La at 2.2 Å, or 4% of its energy of 2.11 eV), and the first at 4 (at worst by 0.12 eV, for Br–Zr at 2 Å, or 7.1% of its energy of -1.67 eV). At 24 test geometries of 12 pairs, a much finer grid, exact integrals on the same density, and dropping fewer nearly dependent functions each moved r²SCAN's repulsion by at most 0.004 eV, and at most 0.7%.", "lab_check": "This sort of pair hasn't been checked against measurements, which we have only for pairs of noble gases. Pairs of noble gases missed our check against 26 curves of 14 pairs, which were fitted to the scattering of fast beams between 1954 and 1974, and mostly come from one review (Leonas, Sov. Phys. Usp. 15, 266 (1973)). At the middles of those curves, from 0.4 to 78 eV, r²SCAN's closest approach is off by a mean 5.4% (the mark was 5%, the signed mean is +3.7% and the worst 13%), CCSD(T)'s by 5.4% and the ZBL formula's by 9.7%. In its changes between pairs, of a mean 0.61 Å, r²SCAN is off by 21% (the mark was a third), with the right sign in 219 of the 222 over 0.1 Å.", "doubts": ["All the methods lack spin–orbit coupling, which is strong in Hf. In rough tests of six pairs with W, Pt, Pb or Bi (smeared r²SCAN without spin, in the double-zeta basis), it raised the repulsion by 8 to 48% at 2 to 5 eV, and moved it by up to 5% near 35 eV, and by at most 0.6% over 200 eV. So the last few eV are probably too low, and the free atom's spin needn't be the real one's.", "Some of these results are doubtful; see the notes after them."], "free_atoms_in_r²SCAN": {"C": {"spin": 2, "highest_filled_level_eV": -6.57}, "Hf": {"spin": 2, "highest_filled_level_eV": -3.78}}, "energies_eV": [{"distance_Å": 0.2, "r²SCAN": 6932.1, "LDA": 6927.1, "PBE0": 6930.7, "ωB97M-V": 6932.1, "Hartree–Fock": 6927.4, "MP2": 6929.0, "CCSD(T)": 6928.9, "ZBL": 7820.2, "Kr–C": 7356.5, "Molière": 7163.8}, {"distance_Å": 0.25, "r²SCAN": 4206.8, "LDA": 4202.1, "PBE0": 4206.0, "ωB97M-V": 4207.6, "Hartree–Fock": 4203.6, "MP2": 4204.6, "CCSD(T)": 4204.7, "ZBL": 4834.1, "Kr–C": 4552.2, "Molière": 4541.5}, {"distance_Å": 0.3, "r²SCAN": 2736.1, "LDA": 2731.4, "PBE0": 2736.0, "ωB97M-V": 2737.8, "Hartree–Fock": 2736.0, "ZBL": 3162.0, "Kr–C": 2981.6, "Molière": 3075.7}, {"distance_Å": 0.35, "r²SCAN": 1846.8, "LDA": 1842.2, "PBE0": 1847.0, "ωB97M-V": 1848.7, "Hartree–Fock": 1848.9, "MP2": 1846.5, "CCSD(T)": 1847.6, "ZBL": 2156.8, "Kr–C": 2033.3, "Molière": 2180.2}, {"distance_Å": 0.4, "r²SCAN": 1276.5, "LDA": 1272.3, "PBE0": 1276.9, "ωB97M-V": 1278.3, "Hartree–Fock": 1279.5, "MP2": 1275.3, "CCSD(T)": 1277.1, "ZBL": 1520.2, "Kr–C": 1429.9, "Molière": 1596.1}, {"distance_Å": 0.45, "r²SCAN": 904.0, "LDA": 900.1, "PBE0": 904.5, "ωB97M-V": 905.6, "Hartree–Fock": 907.4, "MP2": 902.3, "CCSD(T)": 904.5, "ZBL": 1100.1, "Kr–C": 1030.7, "Molière": 1196.0}, {"distance_Å": 0.5, "r²SCAN": 656.0, "LDA": 652.3, "PBE0": 656.5, "ωB97M-V": 657.5, "Hartree–Fock": 659.7, "MP2": 654.2, "CCSD(T)": 656.4, "ZBL": 813.6, "Kr–C": 758.2, "Molière": 911.8}, {"distance_Å": 0.6, "r²SCAN": 364.8, "LDA": 361.4, "PBE0": 365.2, "ωB97M-V": 366.1, "Hartree–Fock": 368.5, "MP2": 363.5, "CCSD(T)": 365.5, "ZBL": 468.4, "Kr–C": 431.1, "Molière": 549.6}, {"distance_Å": 0.7, "r²SCAN": 208.5, "LDA": 205.8, "PBE0": 209.0, "ωB97M-V": 209.7, "Hartree–Fock": 212.2, "MP2": 207.8, "CCSD(T)": 209.4, "ZBL": 284.1, "Kr–C": 258.1, "Molière": 342.5}, {"distance_Å": 0.8, "r²SCAN": 119.5, "LDA": 117.1, "PBE0": 119.8, "ωB97M-V": 120.4, "Hartree–Fock": 122.9, "MP2": 118.9, "CCSD(T)": 120.3, "ZBL": 179.1, "Kr–C": 160.6, "Molière": 218.3}, {"distance_Å": 0.9, "r²SCAN": 68.55, "LDA": 66.5, "PBE0": 68.82, "ωB97M-V": 69.35, "Hartree–Fock": 71.86, "MP2": 68.12, "CCSD(T)": 69.23, "ZBL": 116.3, "Kr–C": 103.0, "Molière": 141.5}, {"distance_Å": 1.0, "r²SCAN": 39.15, "LDA": 37.2, "PBE0": 39.19, "ωB97M-V": 39.57, "Hartree–Fock": 41.98, "MP2": 38.36, "CCSD(T)": 39.61, "ZBL": 77.36, "Kr–C": 67.51, "Molière": 92.88}, {"distance_Å": 1.1, "r²SCAN": 21.43, "LDA": 19.41, "PBE0": 21.44, "ωB97M-V": 21.64, "Hartree–Fock": 24.28, "MP2": 20.8, "CCSD(T)": 21.91, "ZBL": 52.52, "Kr–C": 45.04, "Molière": 61.59}, {"distance_Å": 1.2, "r²SCAN": 10.82, "LDA": 8.921, "PBE0": 10.8, "ωB97M-V": 10.93, "Hartree–Fock": 13.81, "MP2": 10.34, "CCSD(T)": 11.45, "ZBL": 36.3, "Kr–C": 30.46, "Molière": 41.18}, {"distance_Å": 1.3, "r²SCAN": 4.291, "LDA": 2.566, "PBE0": 4.312, "ωB97M-V": 4.448, "Hartree–Fock": 7.411, "MP2": 3.899, "CCSD(T)": 4.944, "ZBL": 25.49, "Kr–C": 20.81, "Molière": 27.73}, {"distance_Å": 1.4, "r²SCAN": 0.158, "LDA": -1.226, "PBE0": 0.287, "ωB97M-V": 0.798, "Hartree–Fock": 3.367, "MP2": -0.162, "CCSD(T)": 0.812, "ZBL": 18.16, "Kr–C": 14.35, "Molière": 18.78}, {"distance_Å": 1.5, "r²SCAN": -2.405, "LDA": -3.744, "PBE0": -2.283, "ωB97M-V": -1.725, "Hartree–Fock": 0.818, "MP2": -2.688, "CCSD(T)": -1.784, "ZBL": 13.11, "Kr–C": 9.957, "Molière": 12.79}, {"distance_Å": 1.6, "r²SCAN": -3.874, "LDA": -5.178, "PBE0": -3.76, "ωB97M-V": -3.171, "Hartree–Fock": -0.668, "MP2": -4.153, "CCSD(T)": -3.312, "ZBL": 9.587, "Kr–C": 6.95, "Molière": 8.744}], "closest_approach": {"about": "The turning point of a head-on collision with that energy in the centre-of-mass frame, by interpolating each method's energies.", "values": [{"energy_eV": 1, "distance_Å": {"r²SCAN": 1.375, "LDA": 1.336, "PBE0": 1.379, "ωB97M-V": 1.393, "Hartree–Fock": 1.491, "MP2": 1.366, "CCSD(T)": 1.394, "ZBL": 2.439, "Kr–C": 2.159, "Molière": 2.188}, "formulas'_errors_in_%_of_r²SCAN's_distance": {"ZBL": 77.3, "Kr–C": 57.0, "Molière": 59.1}, "of_the_methods_but_Hartree–Fock": {"spread_in_%_of_r²SCAN's_distance": 4.2, "against_ZBL": "all stop the atoms closer together"}}, {"energy_eV": 3, "distance_Å": {"r²SCAN": 1.327, "LDA": 1.291, "PBE0": 1.328, "ωB97M-V": 1.334, "Hartree–Fock": 1.412, "MP2": 1.319, "CCSD(T)": 1.341, "ZBL": 2.005, "Kr–C": 1.839, "Molière": 1.887}, "formulas'_errors_in_%_of_r²SCAN's_distance": {"ZBL": 51.2, "Kr–C": 38.6, "Molière": 42.2}, "of_the_methods_but_Hartree–Fock": {"spread_in_%_of_r²SCAN's_distance": 3.8, "against_ZBL": "all stop the atoms closer together"}}, {"energy_eV": 10, "distance_Å": {"r²SCAN": 1.21, "LDA": 1.187, "PBE0": 1.21, "ωB97M-V": 1.212, "Hartree–Fock": 1.254, "MP2": 1.204, "CCSD(T)": 1.219, "ZBL": 1.586, "Kr–C": 1.499, "Molière": 1.565}, "formulas'_errors_in_%_of_r²SCAN's_distance": {"ZBL": 31.1, "Kr–C": 23.9, "Molière": 29.3}, "of_the_methods_but_Hartree–Fock": {"spread_in_%_of_r²SCAN's_distance": 2.6, "against_ZBL": "all stop the atoms closer together"}}, {"energy_eV": 30, "distance_Å": {"r²SCAN": 1.045, "LDA": 1.035, "PBE0": 1.045, "ωB97M-V": 1.047, "Hartree–Fock": 1.062, "MP2": 1.041, "CCSD(T)": 1.048, "ZBL": 1.253, "Kr–C": 1.204, "Molière": 1.28}, "formulas'_errors_in_%_of_r²SCAN's_distance": {"ZBL": 19.9, "Kr–C": 15.2, "Molière": 22.4}, "of_the_methods_but_Hartree–Fock": {"spread_in_%_of_r²SCAN's_distance": 1.3, "against_ZBL": "all stop the atoms closer together"}}, {"energy_eV": 100, "distance_Å": {"r²SCAN": 0.832, "LDA": 0.828, "PBE0": 0.833, "ωB97M-V": 0.834, "Hartree–Fock": 0.838, "MP2": 0.831, "CCSD(T)": 0.833, "ZBL": 0.936, "Kr–C": 0.907, "Molière": 0.982}, "formulas'_errors_in_%_of_r²SCAN's_distance": {"ZBL": 12.5, "Kr–C": 9.0, "Molière": 18.1}, "of_the_methods_but_Hartree–Fock": {"spread_in_%_of_r²SCAN's_distance": 0.7, "against_ZBL": "all stop the atoms closer together"}}, {"energy_eV": 300, "distance_Å": {"r²SCAN": 0.635, "LDA": 0.633, "PBE0": 0.635, "ωB97M-V": 0.635, "Hartree–Fock": 0.637, "MP2": 0.634, "CCSD(T)": 0.635, "ZBL": 0.689, "Kr–C": 0.67, "Molière": 0.729}, "formulas'_errors_in_%_of_r²SCAN's_distance": {"ZBL": 8.5, "Kr–C": 5.5, "Molière": 14.9}, "of_the_methods_but_Hartree–Fock": {"spread_in_%_of_r²SCAN's_distance": 0.4, "against_ZBL": "all stop the atoms closer together"}}, {"energy_eV": 1000, "distance_Å": {"r²SCAN": 0.435, "LDA": 0.4344, "PBE0": 0.4351, "ωB97M-V": 0.4352, "Hartree–Fock": 0.4355, "MP2": 0.4348, "CCSD(T)": 0.4351, "ZBL": 0.4655, "Kr–C": 0.4548, "Molière": 0.4827}, "formulas'_errors_in_%_of_r²SCAN's_distance": {"ZBL": 7.0, "Kr–C": 4.5, "Molière": 11.0}, "of_the_methods_but_Hartree–Fock": {"spread_in_%_of_r²SCAN's_distance": 0.2, "against_ZBL": "all stop the atoms closer together"}}, {"energy_eV": 3000, "distance_Å": {"r²SCAN": 0.2888, "LDA": 0.2887, "PBE0": 0.2888, "ωB97M-V": 0.2889, "Hartree–Fock": 0.2888, "MP2": 0.2884, "CCSD(T)": 0.2884, "ZBL": 0.3066, "Kr–C": 0.2992, "Molière": 0.3034}, "formulas'_errors_in_%_of_r²SCAN's_distance": {"ZBL": 6.1, "Kr–C": 3.6, "Molière": 5.1}, "of_the_methods_but_Hartree–Fock": {"spread_in_%_of_r²SCAN's_distance": 0.2, "against_ZBL": "all stop the atoms closer together"}}]}, "momentum_transfer_cross_section": {"about": "The classical scattering integral of 1 − cos θ over the impact area, at that energy in the centre-of-mass frame, by our own quadrature. A calculated curve counts only where it's positive, so the pair's attraction is left out. The nuclear stopping is the energy that the moving atom loses to one at rest, integrated over the impact area, and so is that area times half its loss in a head-on collision. It's for the elements' mean masses, and leaves out electronic stopping.", "values": [{"energy_eV": 100, "area_Å²": {"r²SCAN": 2.55, "LDA": 2.52, "PBE0": 2.55, "ωB97M-V": 2.56, "Hartree–Fock": 2.59, "MP2": 2.54, "CCSD(T)": 2.56, "ZBL": 3.31, "Kr–C": 3.1, "Molière": 3.59}, "formulas'_errors_in_%_of_r²SCAN's_area": {"ZBL": 29.7, "Kr–C": 21.4, "Molière": 40.8}, "nuclear_stopping": {"C on Hf": {"energy_in_the_laboratory_eV": 107, "eV_Å²": {"r²SCAN": 32.2, "ZBL": 41.7}}, "Hf on C": {"energy_in_the_laboratory_eV": 1586, "eV_Å²": {"r²SCAN": 478.0, "ZBL": 620.0}}}}, {"energy_eV": 300, "area_Å²": {"r²SCAN": 1.55, "LDA": 1.54, "PBE0": 1.55, "ωB97M-V": 1.56, "Hartree–Fock": 1.56, "MP2": 1.55, "CCSD(T)": 1.55, "ZBL": 1.85, "Kr–C": 1.75, "Molière": 2.08}, "formulas'_errors_in_%_of_r²SCAN's_area": {"ZBL": 19.5, "Kr–C": 12.8, "Molière": 33.8}, "nuclear_stopping": {"C on Hf": {"energy_in_the_laboratory_eV": 320, "eV_Å²": {"r²SCAN": 58.7, "ZBL": 70.1}}, "Hf on C": {"energy_in_the_laboratory_eV": 4758, "eV_Å²": {"r²SCAN": 872.0, "ZBL": 1040.0}}}}, {"energy_eV": 1000, "area_Å²": {"r²SCAN": 0.773, "LDA": 0.771, "PBE0": 0.774, "ωB97M-V": 0.775, "Hartree–Fock": 0.776, "MP2": 0.772, "CCSD(T)": 0.774, "ZBL": 0.889, "Kr–C": 0.846, "Molière": 0.983}, "formulas'_errors_in_%_of_r²SCAN's_area": {"ZBL": 14.9, "Kr–C": 9.4, "Molière": 27.1}, "nuclear_stopping": {"C on Hf": {"energy_in_the_laboratory_eV": 1067, "eV_Å²": {"r²SCAN": 97.5, "ZBL": 112.0}}, "Hf on C": {"energy_in_the_laboratory_eV": 15861, "eV_Å²": {"r²SCAN": 1450.0, "ZBL": 1670.0}}}}, {"energy_eV": 3000, "area_Å²": {"r²SCAN": 0.362, "LDA": 0.362, "PBE0": 0.362, "ωB97M-V": 0.362, "Hartree–Fock": 0.362, "MP2": 0.362, "CCSD(T)": 0.362, "ZBL": 0.408, "Kr–C": 0.39, "Molière": 0.421}, "formulas'_errors_in_%_of_r²SCAN's_area": {"ZBL": 12.7, "Kr–C": 7.7, "Molière": 16.3}, "nuclear_stopping": {"C on Hf": {"energy_in_the_laboratory_eV": 3202, "eV_Å²": {"r²SCAN": 137.0, "ZBL": 154.0}}, "Hf on C": {"energy_in_the_laboratory_eV": 47582, "eV_Å²": {"r²SCAN": 2040.0, "ZBL": 2300.0}}}}]}, "electronic_states": {"about": "In r²SCAN. The screening is the energy as a share of the bare nuclei's repulsion. The spin is the excess of electrons with one spin over those with the other, or 2S. Where S² is well over S(S + 1), the determinant mixes several spin states, and its spin needn't be the true ground state's. Other methods' spins are given where their lowest configuration's differs. A dipole is positive if the second atom's end is. The next configuration's energy is over the lowest's, and is given only where one that was run lies within 1 eV. It has to differ in its numbers of σ, π, δ or φ electrons, or of doubly filled orbitals.", "values": [{"distance_Å": 0.2, "screening": 0.223, "electrons": "27 σ, 32 π, 15 δ, 4 φ", "spin": 2, "S²": 2.0, "highest_filled_level_eV": -4.3, "dipole_D": 0.22, "next_configuration_eV": 0.1, "starts_tried": 16}, {"distance_Å": 0.25, "screening": 0.169, "electrons": "28 σ, 32 π, 14 δ, 4 φ", "spin": 0, "S²": 1.0, "highest_filled_level_eV": -5.68, "dipole_D": 0.81, "spin_in_other_methods": {"LDA": 2, "PBE0": 2, "ωB97M-V": 2, "Hartree–Fock": 2, "MP2": 2, "CCSD(T)": 2}, "next_configuration_eV": 0.59, "starts_tried": 12}, {"distance_Å": 0.3, "screening": 0.132, "electrons": "28 σ, 32 π, 14 δ, 4 φ", "spin": 0, "S²": 1.0, "highest_filled_level_eV": -5.97, "dipole_D": 0.94, "spin_in_other_methods": {"LDA": 2, "PBE0": 2, "ωB97M-V": 2, "Hartree–Fock": 2}, "next_configuration_eV": 0.93, "starts_tried": 12}, {"distance_Å": 0.35, "screening": 0.104, "electrons": "28 σ, 32 π, 14 δ, 4 φ", "spin": 0, "S²": 1.0, "highest_filled_level_eV": -5.17, "dipole_D": 0.87, "spin_in_other_methods": {"LDA": 2, "PBE0": 2, "ωB97M-V": 2, "Hartree–Fock": 2, "MP2": 2, "CCSD(T)": 2}, "next_configuration_eV": 0.87, "starts_tried": 14}, {"distance_Å": 0.4, "screening": 0.0821, "electrons": "28 σ, 32 π, 14 δ, 4 φ", "spin": 2, "S²": 2.01, "highest_filled_level_eV": -4.12, "dipole_D": 0.62, "next_configuration_eV": 0.77, "starts_tried": 15}, {"distance_Å": 0.45, "screening": 0.0654, "electrons": "28 σ, 32 π, 14 δ, 4 φ", "spin": 2, "S²": 2.01, "highest_filled_level_eV": -3.36, "dipole_D": 0.42, "next_configuration_eV": 0.71, "starts_tried": 17}, {"distance_Å": 0.5, "screening": 0.0527, "electrons": "28 σ, 32 π, 14 δ, 4 φ", "spin": 2, "S²": 2.01, "highest_filled_level_eV": -2.83, "dipole_D": 0.45, "next_configuration_eV": 0.66, "starts_tried": 17}, {"distance_Å": 0.6, "screening": 0.0352, "electrons": "28 σ, 32 π, 14 δ, 4 φ", "spin": 0, "S²": 1.0, "highest_filled_level_eV": -2.31, "dipole_D": 0.97, "spin_in_other_methods": {"LDA": 2, "PBE0": 2, "ωB97M-V": 2, "Hartree–Fock": 2, "MP2": 2, "CCSD(T)": 2}, "next_configuration_eV": 0.12, "starts_tried": 16}, {"distance_Å": 0.7, "screening": 0.0235, "electrons": "29 σ, 32 π, 13 δ, 4 φ", "spin": 2, "S²": 2.01, "highest_filled_level_eV": -3.35, "dipole_D": -0.57, "next_configuration_eV": 0.47, "starts_tried": 16}, {"distance_Å": 0.8, "screening": 0.0154, "electrons": "29 σ, 32 π, 13 δ, 4 φ", "spin": 2, "S²": 2.0, "highest_filled_level_eV": -3.53, "dipole_D": 0.22, "next_configuration_eV": 0.92, "starts_tried": 16}, {"distance_Å": 0.9, "screening": 0.00992, "electrons": "29 σ, 32 π, 13 δ, 4 φ", "spin": 2, "S²": 2.0, "highest_filled_level_eV": -3.47, "dipole_D": 1.59, "spin_in_other_methods": {"ωB97M-V": 0, "CCSD(T)": 0}, "next_configuration_eV": 0.74, "starts_tried": 16}, {"distance_Å": 1.0, "screening": 0.00629, "electrons": "30 σ, 32 π, 12 δ, 4 φ", "spin": 2, "S²": 2.0, "highest_filled_level_eV": -3.51, "dipole_D": -0.93, "next_configuration_eV": 0.18, "starts_tried": 16}, {"distance_Å": 1.1, "screening": 0.00379, "electrons": "30 σ, 32 π, 12 δ, 4 φ", "spin": 2, "S²": 2.0, "highest_filled_level_eV": -3.81, "dipole_D": 0.11, "spin_in_other_methods": {"LDA": 0, "PBE0": 0, "ωB97M-V": 0, "CCSD(T)": 0}, "next_configuration_eV": 0.03, "starts_tried": 13}, {"distance_Å": 1.2, "screening": 0.00209, "electrons": "30 σ, 32 π, 12 δ, 4 φ", "spin": 0, "S²": 0.68, "highest_filled_level_eV": -3.92, "dipole_D": 2.82, "spin_in_other_methods": {"Hartree–Fock": 2, "MP2": 2, "CCSD(T)": 2}, "next_configuration_eV": 0.02, "starts_tried": 47}, {"distance_Å": 1.3, "screening": 0.000897, "electrons": "30 σ, 32 π, 12 δ, 4 φ", "spin": 2, "S²": 2.01, "highest_filled_level_eV": -4.25, "dipole_D": 1.7, "spin_in_other_methods": {"LDA": 0, "PBE0": 0, "ωB97M-V": 0}, "next_configuration_eV": 0.0, "starts_tried": 46}, {"distance_Å": 1.4, "screening": 3.56e-05, "electrons": "30 σ, 32 π, 12 δ, 4 φ", "spin": 2, "S²": 2.01, "highest_filled_level_eV": -4.47, "dipole_D": 2.43, "starts_tried": 47}, {"distance_Å": 1.5, "screening": -0.00058, "electrons": "30 σ, 32 π, 12 δ, 4 φ", "spin": 2, "S²": 2.01, "highest_filled_level_eV": -4.67, "dipole_D": 3.14, "starts_tried": 49}, {"distance_Å": 1.6, "screening": -0.000997, "electrons": "30 σ, 32 π, 12 δ, 4 φ", "spin": 2, "S²": 2.01, "highest_filled_level_eV": -4.8, "dipole_D": 3.79, "starts_tried": 54}]}, "convergence_with_the_basis": [{"distance_Å": 0.3, "r²SCAN_eV": {"double_zeta": 2755.5, "triple_zeta": 2736.1, "quadruple_zeta": 2733.9}, "triple_over_quadruple_in_%": 0.1}, {"distance_Å": 0.6, "r²SCAN_eV": {"double_zeta": 370.7, "triple_zeta": 364.8, "quadruple_zeta": 364.1}, "triple_over_quadruple_in_%": 0.2}, {"distance_Å": 1.0, "r²SCAN_eV": {"double_zeta": 40.3, "triple_zeta": 39.15, "quadruple_zeta": 38.91}, "triple_over_quadruple_in_%": 0.6}, {"distance_Å": 1.3, "r²SCAN_eV": {"double_zeta": 4.62, "triple_zeta": 4.291, "quadruple_zeta": 4.226}, "triple_over_quadruple_in_%": 1.5}], "against_VASP": {"about": "How close VASP's PAW files can come. These are other runs than those above: r²SCAN without spin and with Fermi smearing of 0.3 eV, for the pair and its atoms, so that both codes treat spin and occupations alike. The values are free energies. VASP had its PBE-made files, a cubic box of 11 Å and the stated cutoff. Its error is against PySCF with all electrons, and includes those of its frozen cores, its overlapping spheres, its cutoff and its box, and that of PySCF's basis. The box's reached 3.5% in tests with Cs, at 3 eV. VASP's error is given as a percentage only where the all-electron repulsion is over 3 eV. A null is a run that didn't converge or finish, as VASP's may not where its spheres overlap far.", "values": [{"distance_Å": 0.8, "all_electrons_eV": 118.4, "VASP_eV": {"C and Hf at 400 eV": 55.9, "C and Hf_pv at 400 eV": 102.2, "C_h_GW and Hf_sv_GW at 900 eV": 111.4}, "error_in_%": {"C and Hf at 400 eV": -52.8, "C and Hf_pv at 400 eV": -13.6, "C_h_GW and Hf_sv_GW at 900 eV": -5.9}}, {"distance_Å": 0.9, "all_electrons_eV": 67.42, "VASP_eV": {"C and Hf at 400 eV": 36.6, "C and Hf_pv at 400 eV": 62.95, "C_h_GW and Hf_sv_GW at 900 eV": 65.85}, "error_in_%": {"C and Hf at 400 eV": -45.7, "C and Hf_pv at 400 eV": -6.6, "C_h_GW and Hf_sv_GW at 900 eV": -2.3}}, {"distance_Å": 1.0, "all_electrons_eV": 37.81, "VASP_eV": {"C and Hf at 400 eV": 22.78, "C and Hf_pv at 400 eV": 37.63, "C_h_GW and Hf_sv_GW at 900 eV": 37.95}, "error_in_%": {"C and Hf at 400 eV": -39.8, "C and Hf_pv at 400 eV": -0.5, "C_h_GW and Hf_sv_GW at 900 eV": 0.4}}, {"distance_Å": 1.1, "all_electrons_eV": 20.12, "VASP_eV": {"C and Hf at 400 eV": 13.23, "C and Hf_pv at 400 eV": 21.12, "C_h_GW and Hf_sv_GW at 900 eV": 20.71}, "error_in_%": {"C and Hf at 400 eV": -34.2, "C and Hf_pv at 400 eV": 5.0, "C_h_GW and Hf_sv_GW at 900 eV": 2.9}}, {"distance_Å": 1.2, "all_electrons_eV": 9.443, "VASP_eV": {"C and Hf at 400 eV": 6.595, "C and Hf_pv at 400 eV": 10.46, "C_h_GW and Hf_sv_GW at 900 eV": 9.989}, "error_in_%": {"C and Hf at 400 eV": -30.2, "C and Hf_pv at 400 eV": 10.8, "C_h_GW and Hf_sv_GW at 900 eV": 5.8}}, {"distance_Å": 1.3, "all_electrons_eV": 2.91, "VASP_eV": {"C and Hf at 400 eV": 1.883, "C and Hf_pv at 400 eV": 3.609, "C_h_GW and Hf_sv_GW at 900 eV": 3.287}}, {"distance_Å": 1.4, "all_electrons_eV": -1.109, "VASP_eV": {"C and Hf at 400 eV": -1.43, "C and Hf_pv at 400 eV": -0.732, "C_h_GW and Hf_sv_GW at 900 eV": -0.885}}, {"distance_Å": 1.5, "all_electrons_eV": -3.541, "VASP_eV": {"C and Hf at 400 eV": -3.616, "C and Hf_pv at 400 eV": -3.373, "C_h_GW and Hf_sv_GW at 900 eV": -3.419}}, {"distance_Å": 1.6, "all_electrons_eV": -4.941, "VASP_eV": {"C and Hf at 400 eV": -4.931, "C and Hf_pv at 400 eV": -4.871, "C_h_GW and Hf_sv_GW at 900 eV": -4.878}}, {"distance_Å": 1.8, "all_electrons_eV": -5.939, "VASP_eV": {"C and Hf at 400 eV": -5.892, "C and Hf_pv at 400 eV": -5.913, "C_h_GW and Hf_sv_GW at 900 eV": -5.918}}, {"distance_Å": 2.0, "all_electrons_eV": -5.741, "VASP_eV": {"C and Hf at 400 eV": -5.681, "C and Hf_pv at 400 eV": -5.722, "C_h_GW and Hf_sv_GW at 900 eV": -5.722}}]}, "notes_on_the_results": {"doubts": ["At 1.1 Å a coupled-cluster amplitude is over 0.25, so one determinant describes the pair poorly, and MP2 and CCSD(T) are less sure there."]}, "run_times": ["a free atom's levels in PySCF, in r²SCAN and then Hartree–Fock, to choose its frozen core, 2 runs (1 atoms): 2 to 20 s each on 16 vCPUs (AMD EPYC).", "all-electron runs of a free atom in PySCF: a search of its configurations in r²SCAN, and then LDA, PBE0, ωB97M-V, Hartree–Fock, MP2 and CCSD(T), 2 runs (1 atoms): 6 to 361 s each on 16 vCPUs (AMD EPYC).", "all-electron runs of the pair at each distance in PySCF: a search of its configurations in r²SCAN, and then LDA, PBE0, ωB97M-V, Hartree–Fock, MP2 and CCSD(T) (2 atoms): 3,273 s on 32 vCPUs (AMD EPYC).", "a search of the pair's configurations, in all-electron Hartree–Fock in PySCF (2 atoms): 2,517 s on 16 vCPUs (Intel Xeon).", "all-electron runs of a free atom in PySCF, from each high-spin filling of its s and d orbitals: r²SCAN, LDA, PBE0, ωB97M-V, Hartree–Fock, MP2 and CCSD(T) (1 atoms): 365 s on 16 vCPUs (Intel Xeon).", "all-electron r²SCAN single points without spin in PySCF, of the pair and its atoms (2 atoms): 99 s on 16 vCPUs (AMD EPYC)."]}